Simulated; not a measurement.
{"formula": "HfRhCu4", "space_group": "F-43m", "property": "electric field gradients and quadrupole couplings", "method": {"name": "r²SCAN", "program": "dft", "known_error": "In our tests on 74 crystals, 83 quadrupole couplings of various elements lay typically 10% from the measured ones, and within 25% four times in five, though small ones can be far off."}, "notes": ["The gradients are for atoms at rest. Vzz is the tensor's principal value of largest size. A coupling is the size of eQVzz/h, for the isotope's tabulated quadrupole moment Q (Stone, IAEA, INDC(NDS)-0833, 2021).", "Spin–orbit coupling is left out, which can move the gradients at and beside Hf. In our tests it moved some heavy elements' by next to nothing, and Bi's in Bi₂Se₃ by over half."], "structure": {"cell": {"a": 6.797}, "sites": [["Hf", "4a", 0, 0, 0], ["Rh", "4c", 0.25, 0.25, 0.25], ["Cu", "16e", 0.6245, 0.6245, 0.6245]], "relaxed_in": "r²SCAN", "starting_structure": "a calculated one from the Alexandria database"}, "values": {"sites": {"Hf": {"Vzz_1e21_V_per_m2": 0.0}, "Rh": {"Vzz_1e21_V_per_m2": 0.0}, "Cu": {"Vzz_1e21_V_per_m2": -0.69, "asymmetry": 0.0, "Vzz_axis": "along ⟨111⟩", "isotope": "63Cu", "quadrupole_coupling_size_MHz": 3.66, "highest_NQR_line_MHz": 1.83}}}, "ground_state": {"method": "r²SCAN", "program": "dft", "energy_above_hull_meV_per_atom": 16, "magnetic_order": "none"}, "notes_on_the_results": {"notes": ["Among the atoms of Cu, Vzz lies along 4 different directions.", "By Löwdin's projections, Cu's d orbitals hold 9.72 electrons, and dxy + dx²−y² − (dxz + dyz)/2 − dz² is 0.00, with z along the axis of Vzz. These counts move charge from anions to cations, so they compare only between sites with like neighbours, and to about 0.03 electron. A positive imbalance makes Vzz more positive, but uneven p orbitals, which aren't counted, often outweigh it."]}, "run_times": {"this_property": ["r²SCAN single point with electric field gradients, 2 runs (6 atoms): 18 s (13×13×13 k-mesh) and 30 s (17×17×17 k-mesh) on 4 vCPUs (AMD EPYC).", "r²SCAN single point (6 atoms, 10×10×10 k-mesh): 14 s on 4 vCPUs (AMD EPYC).", "Together these used 4.1 vCPU-minutes."]}}